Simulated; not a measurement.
{"formula": "Cu2MgMnS4", "space_group": "I-42m", "property": "Bader charges", "method": {"name": "r²SCAN, with Bader's analysis of the density", "program": "our DFT code", "known_error": "In our tests on over 100 crystals, our DFT code's and VASP's mean charges of an element differed by 0.01 e in the median, and by about 0.3 e at most, in perchlorates, where our DFT code's match a calculation with all the electrons."}, "notes": ["A Bader charge is not an oxidation state: in a salt it's usually smaller, and in an alloy it also counts how the atoms share the space.", "Our own script averages the atoms' charges, and gives any maximum of the density on a bond between two like atoms of a non-metal or metalloid to those atoms.", "Electrons between the atoms, as in an electride, count as an atom's unless the density has a maximum there.", "The remaining notes are on the crystal's structure and ground state.", "Without a U, r²SCAN can turn an insulating sulfide or selenide with moments into a metal, as r²SCAN did GaV₄S₈ in our tests, though most such metals had no gap in HSE06 either.", "r²SCAN can give a metal moments that are too large, or that the real one lacks, and can choose the wrong order."], "caution": "The crystal's structure or ground state is in some doubt; see the notes after the results.", "structure": {"cell": {"a": 5.401, "c": 10.584}, "sites": [["Cu", "4d", 0, 0.5, 0.25], ["Mg", "2a", 0, 0, 0], ["Mn", "2b", 0, 0, 0.5], ["S", "8i", 0.2377, 0.2377, 0.3672]], "relaxed_in": "r²SCAN", "starting_structure": "a calculated one from the Alexandria database"}, "values": {"mean_charges_e": {"Cu": 0.64, "Mg": 1.67, "Mn": 1.24, "S": -1.05}, "mean_basin_volumes_Å3": {"Cu": 13.3, "Mg": 6.4, "Mn": 12.5, "S": 27.2}}, "ground_state": {"method": "r²SCAN", "program": "our DFT code", "energy_above_hull_meV_per_atom": 58, "magnetic_order": "ferrimagnetic"}, "notes_on_the_results": {"notes": ["The remaining notes are on the crystal's structure and ground state.", "The Mn ions lie on a symmetry axis and, by a rough count from the net moment, may have their d level partly filled. Uniform strains that split it led to no clearly lower state, but no run started from a Jahn–Teller distortion that alternates from ion to ion. So r²SCAN could have missed a gap that needs such a distortion, or an order of the orbitals or charges."]}, "run_times": {"this_property": ["Our DFT code, r²SCAN single point with Bader charges (8 atoms, 600 k-points, spin-polarised): 85 s on 4 vCPUs (AMD EPYC)."]}}